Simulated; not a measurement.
{"formula": "Ag7MgF12", "space_group": "R-3", "property": "plasma frequency and Fermi velocity", "method": {"name": "r²SCAN", "program": "The DFT code and BoltzTraP2 26.3.1", "known_error": "In our tests on 28 metals, its plasma frequencies missed the measured ones by 13% in the median and were mostly too high, most of all in the magnets Fe and FeSn, at 1.7 and 2.6 times the measured."}, "notes": ["BoltzTraP2 interpolated the bands from 268 irreducible k-points. The sums over the Fermi surface are at 300 K, without spin–orbit coupling. The plasma frequency is Drude's, unscreened. All electrons are taken to have one mean free path λ, which isn't calculated. Correlations that make electrons heavier are left out.", "These are the figures of the magnetic order that is given, and can change much with that order.", "The remaining notes are on the crystal's structure and ground state.", "Without a U, r²SCAN can turn an insulating oxide or halide with moments into a metal.", "r²SCAN can give a metal moments that are too large, or that the real one lacks, and can choose the wrong order."], "caution": "The crystal's structure or ground state is in some doubt; see the notes after the results.", "structure": {"cell": {"a": 15.442, "c": 5.908}, "sites": [["Ag", "3a", 0, 0, 0], ["Ag", "18f", 0.0766, 0.2457, 0.5075], ["Mg", "3b", 0, 0, 0.5], ["F", "18f", 0.0466, 0.6032, 0.0177], ["F", "18f", 0.0463, 0.9265, 0.6949]], "relaxed_in": "r²SCAN", "starting_structure": "a calculated one from the Alexandria database"}, "values": {"plasma_frequency_eV": 0.76, "rms_fermi_velocity_1e5_m_per_s": 1.19, "resistivity_times_mean_free_path_1e-16_ohm_m2": 107, "lowest_plasma_frequency_eV": 0.73, "highest_plasma_frequency_eV": 0.78, "resistivity_times_mean_free_path_along_best_axis_1e-16_ohm_m2": 105, "resistivity_times_mean_free_path_along_worst_axis_1e-16_ohm_m2": 112, "spin_polarisation_of_current_percent": -100}, "ground_state": {"method": "r²SCAN", "program": "dft", "energy_above_hull_meV_per_atom": 103, "magnetic_order": "ferromagnetic", "kind_of_order_is_decided_in_this_method": false}, "notes_on_the_results": {"notes": ["The plasma frequency is 0.78 eV in the ab plane and 0.73 along c, with a root mean square of 0.76.", "The resistivity times λ is 105 × 10⁻¹⁶ Ω m² in the ab plane and 112 along c, with a harmonic mean of 107.", "The mean plasma frequency is 0.03 eV for the majority spin and 0.76 eV for the minority spin, which add in squares. In these sums the two spins have 0.00 and 0.32 states per eV and atom. With one relaxation time, the current's spin polarisation is 100%, in favour of the minority spin.", "The remaining notes are on the crystal's structure and ground state.", "The magnetic order is undecided, since the lowest states are too close to rank with confidence.", "The ground state's Fermi level lies about 0.6 eV below a gap of about 1.5 eV, with 3 holes between them for every 20 atoms."]}, "run_times": {"this_property": ["r²SCAN single point with band energies, 5 runs (20 atoms, 320 k-points, spin-polarised): from 38 s (bands at 37 k-points) to 92 s (bands at 268 k-points) on 16 vCPUs (AMD EPYC), summing to 6.0 min.", "BoltzTraP2, band interpolation and Boltzmann transport, 3 runs (20 atoms, 10 bands): from 4 s (37 irreducible k-points) to 4 s (268 irreducible k-points) on 4 vCPUs (AMD EPYC), summing to 12 s.", "Together these used 97 vCPU-minutes."]}}